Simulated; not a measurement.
{"series": "Quadrupole couplings: added H atoms in amorphous In–Ga–Zn oxides with In:Ga = 2:1", "what_changes": "Zn's share of the cations, and the rate of cooling where the members' names differ in it", "about": "These values are gathered from the members' own records, and the series may have further members that aren't given here. A pair of members is compared in the methods that have both. The methods disagree on it if two put it in opposite orders, each by more than any stated margin, and it's otherwise too close to tell if one is within that margin. Signs are counted likewise. A percentage is null where the mean size is within the margin. Agreement between methods doesn't show that they're right.", "quantities": [{"quantity": "the mean over a film of the size of ²H's C_Q at a hydroxyl's H at charge +1, in MHz", "methods_and_checks": ["Plane-wave PAW DFT in VASP 6.6.1, with the potentials In_d, Ga_d_GW, Zn, O and H, at 450 eV, in a periodic amorphous cell of about 72 metal atoms, made self-consistent at the one k-point (¼, ¼, ¼). Each run begins with a rough one in PBEsol, which in a charged cell gives a BRMIX warning, as it starts from neutral atoms. Every run is a single point at a structure that r²SCAN relaxed in our DFT code, in a cell that a learned potential had quenched. A defect's structure is a minimum from a search about one site. It needn't be the lowest there, nor its charge the stable one. The cell has one defect for about 100 O, and a uniform background cancels any charge. Its O are matched to the perfect film's by the least movement, which also names any vacant site, and a distance from the defect is from the nearest of that site and its H. r²SCAN and LAK are meta-GGAs, and HSE06 is a screened hybrid. A quadrupole coupling, as NMR sees it, is C_Q = eQV_zz/h, where V_zz is the largest principal value in size of the electric field gradient at the nucleus, with the atoms at rest and no spin. η is that tensor's asymmetry, from 0 to 1, and near 1 the sign of C_Q means little. Q is 2.85783 for ²H, −25.58 for ¹⁷O, 772 for ¹¹⁵In, 107 for ⁷¹Ga and 122 for ⁶⁷Zn, in mb (Pyykkö, Mol. Phys. 116, 1328, 2018), the last good to 8%. The cores are frozen, so their polarisation is left out. The atoms described are any H, any hydroxyl's O, the nearest metal to any H on metal and, where electrons are trapped, the nearby metal or pair of metals whose spheres gain most s electrons in r²SCAN. Beside an H, those must also match the metals that hold the electrons in our DFT code. If that leaves no O or no metal, the most changed one is added, which is that within 4 Å whose 1s level the defect moves most, up or down. In, Ga and Zn count as bonded to O within 2.65, 2.35 and 2.5 Å, and to H within 2.45, 2.2 and 2.25, and H to O within 1.3. Against PySCF's r²SCAN with all electrons in 11 small molecules, the gradients at In, Ga and Zn were on average 10 to 12% too small with the usual potentials, and 2 to 4% with semicore ones, which free the next s and p shells. With either they were about 4% too small at O, and 3% too large at H. In four cells of amorphous InGaZnO₄, semicore potentials raised In's by 10%, Ga's by 9% and Zn's by 4%. No value here is corrected for that. In five defects' cells with the usual potentials, a cutoff of 600 eV or four k-points moved an element's in r²SCAN by under 1% on average. No larger cell was tried, and no second code has repeated a film. Against seven measured couplings of Zn, Ga and O in crystalline oxides and hydroxides, r²SCAN's median miss was 20%, which misses our bar of 15%, LAK's 20% and HSE06's 18%. r²SCAN's were 20 to 26% too small at three Ga, 43% at the one Zn, and up to 17% too large at three O. With semicore potentials, which we tried afterwards, its median miss was 18%. We found none at In or H, or in a film. Sites with no such form, which can be most of them, give no value. Two sites that lead to one form count once, and a quantity is over those that have it in all its methods. The methods share their atoms, so they can agree on a difference that is only the sample's scatter."], "members": [{"member": "In:Ga:Zn = 2:1:0, cooled at 10 K/ps", "note": "Over 33 values, with a standard error of about 0.008. In 4, the form leaves a lasting rearrangement of the film. In 2, the form lies over another that a wider search found at its site.", "r²SCAN": 0.225, "LAK": 0.223, "HSE06": 0.226}, {"member": "In:Ga:Zn = 2:1:1, cooled at 10 K/ps", "note": "Over 33 values, with a standard error of about 0.008. In 7, the form leaves a lasting rearrangement of the film. In 1, the form relaxes to another structure in HSE06. In 4, the form lies over another that a wider search found at its site.", "r²SCAN": 0.233, "LAK": 0.232, "HSE06": 0.234}, {"member": "In:Ga:Zn = 4:2:3, cooled at 10 K/ps", "note": "Over 24 values, with a standard error of about 0.010. In 3, the form lies over another that a wider search found at its site. In 5, the form leaves a lasting rearrangement of the film. In 2, the form relaxes to another structure in HSE06.", "r²SCAN": 0.229, "LAK": 0.228, "HSE06": 0.23}, {"member": "In:Ga:Zn = 2:1:2, cooled at 10 K/ps", "note": "Over 28 values, with a standard error of about 0.009. In 8, the form leaves a lasting rearrangement of the film. In 5, the form lies over another that a wider search found at its site. In 1, the form relaxes to another structure in HSE06.", "r²SCAN": 0.228, "LAK": 0.226, "HSE06": 0.228}, {"member": "In:Ga:Zn = 2:1:3, cooled at 10 K/ps", "note": "Over 29 values, with a standard error of about 0.009. In 3, the form lies over another that a wider search found at its site. In 11, the form leaves a lasting rearrangement of the film.", "r²SCAN": 0.231, "LAK": 0.229, "HSE06": 0.232}], "agreement": {"margin": 0.014, "all methods": {"on_each_member's_sign": {"agree": 5, "disagree": 0}, "on_each_pair's_order": {"agree": 0, "disagree": 0}}, "LAK against r²SCAN": {"on_each_member's_sign": {"agree": 5, "disagree": 0}, "on_each_pair's_order": {"agree": 0, "disagree": 0}, "mean_difference": -0.0016, "mean_absolute_difference_as_percent_of_the_mean_size": 0.7, "mean_absolute_difference_in_changes_between_members_as_percent_of_their_mean_size": null}, "HSE06 against r²SCAN": {"on_each_member's_sign": {"agree": 5, "disagree": 0}, "on_each_pair's_order": {"agree": 0, "disagree": 0}, "mean_difference": 0.0008, "mean_absolute_difference_as_percent_of_the_mean_size": 0.3, "mean_absolute_difference_in_changes_between_members_as_percent_of_their_mean_size": null}}}, {"quantity": "the mean over a film of the size of ²H's C_Q at a hydroxyl's H at charge −1 (with two electrons trapped on metals), in MHz", "methods_and_checks": ["Plane-wave PAW DFT in VASP 6.6.1, with the potentials In_d, Ga_d_GW, Zn, O and H, at 450 eV, in a periodic amorphous cell of about 72 metal atoms, made self-consistent at the one k-point (¼, ¼, ¼). Each run begins with a rough one in PBEsol, which in a charged cell gives a BRMIX warning, as it starts from neutral atoms. Every run is a single point at a structure that r²SCAN relaxed in our DFT code, in a cell that a learned potential had quenched. A defect's structure is a minimum from a search about one site. It needn't be the lowest there, nor its charge the stable one. The cell has one defect for about 100 O, and a uniform background cancels any charge. Its O are matched to the perfect film's by the least movement, which also names any vacant site, and a distance from the defect is from the nearest of that site and its H. r²SCAN and LAK are meta-GGAs, and HSE06 is a screened hybrid. A quadrupole coupling, as NMR sees it, is C_Q = eQV_zz/h, where V_zz is the largest principal value in size of the electric field gradient at the nucleus, with the atoms at rest and no spin. η is that tensor's asymmetry, from 0 to 1, and near 1 the sign of C_Q means little. Q is 2.85783 for ²H, −25.58 for ¹⁷O, 772 for ¹¹⁵In, 107 for ⁷¹Ga and 122 for ⁶⁷Zn, in mb (Pyykkö, Mol. Phys. 116, 1328, 2018), the last good to 8%. The cores are frozen, so their polarisation is left out. The atoms described are any H, any hydroxyl's O, the nearest metal to any H on metal and, where electrons are trapped, the nearby metal or pair of metals whose spheres gain most s electrons in r²SCAN. Beside an H, those must also match the metals that hold the electrons in our DFT code. If that leaves no O or no metal, the most changed one is added, which is that within 4 Å whose 1s level the defect moves most, up or down. In, Ga and Zn count as bonded to O within 2.65, 2.35 and 2.5 Å, and to H within 2.45, 2.2 and 2.25, and H to O within 1.3. Against PySCF's r²SCAN with all electrons in 11 small molecules, the gradients at In, Ga and Zn were on average 10 to 12% too small with the usual potentials, and 2 to 4% with semicore ones, which free the next s and p shells. With either they were about 4% too small at O, and 3% too large at H. In four cells of amorphous InGaZnO₄, semicore potentials raised In's by 10%, Ga's by 9% and Zn's by 4%. No value here is corrected for that. In five defects' cells with the usual potentials, a cutoff of 600 eV or four k-points moved an element's in r²SCAN by under 1% on average. No larger cell was tried, and no second code has repeated a film. Against seven measured couplings of Zn, Ga and O in crystalline oxides and hydroxides, r²SCAN's median miss was 20%, which misses our bar of 15%, LAK's 20% and HSE06's 18%. r²SCAN's were 20 to 26% too small at three Ga, 43% at the one Zn, and up to 17% too large at three O. With semicore potentials, which we tried afterwards, its median miss was 18%. We found none at In or H, or in a film. Sites with no such form, which can be most of them, give no value. Two sites that lead to one form count once, and a quantity is over those that have it in all its methods. The methods share their atoms, so they can agree on a difference that is only the sample's scatter."], "members": [{"member": "In:Ga:Zn = 2:1:0, cooled at 10 K/ps", "note": "Over 33 values, with a standard error of about 0.007. In 17, the form is shallow in r²SCAN, and may ionise in a larger cell. In 15, the form leaves a lasting rearrangement of the film. In 33, the form is of a sort that in HSE06 is almost never as stable as charge +1, except in Ga-rich films with no In. In 4, the form relaxes to another structure in HSE06. In 6, the form lies over another that a wider search found at its site.", "r²SCAN": 0.241, "LAK": 0.24, "HSE06": 0.243}, {"member": "In:Ga:Zn = 2:1:1, cooled at 10 K/ps", "note": "Over 33 values, with a standard error of about 0.009. In 20, the form is shallow in r²SCAN, and may ionise in a larger cell. In 17, the form leaves a lasting rearrangement of the film. In 33, the form is of a sort that in HSE06 is almost never as stable as charge +1, except in Ga-rich films with no In. In 5, the form lies over another that a wider search found at its site. In 5, the form relaxes to another structure in HSE06.", "r²SCAN": 0.239, "LAK": 0.237, "HSE06": 0.24}, {"member": "In:Ga:Zn = 4:2:3, cooled at 10 K/ps", "note": "Over 24 values, with a standard error of about 0.010. In 16, the form is shallow in r²SCAN, and may ionise in a larger cell. In 24, the form is of a sort that in HSE06 is almost never as stable as charge +1, except in Ga-rich films with no In. In 10, the form leaves a lasting rearrangement of the film. In 2, the form lies over another that a wider search found at its site.", "r²SCAN": 0.231, "LAK": 0.229, "HSE06": 0.232}, {"member": "In:Ga:Zn = 2:1:2, cooled at 10 K/ps", "note": "Over 30 values, with a standard error of about 0.009. In 19, the form is shallow in r²SCAN, and may ionise in a larger cell. In 19, the form leaves a lasting rearrangement of the film. In 30, the form is of a sort that in HSE06 is almost never as stable as charge +1, except in Ga-rich films with no In. In 6, the form lies over another that a wider search found at its site. In 2, the form relaxes to another structure in HSE06.", "r²SCAN": 0.234, "LAK": 0.232, "HSE06": 0.235}, {"member": "In:Ga:Zn = 2:1:3, cooled at 10 K/ps", "note": "Over 29 values, with a standard error of about 0.011. In 18, the form leaves a lasting rearrangement of the film. In 29, the form is of a sort that in HSE06 is almost never as stable as charge +1, except in Ga-rich films with no In. In 16, the form is shallow in r²SCAN, and may ionise in a larger cell. In 6, the form lies over another that a wider search found at its site. In 2, the form relaxes to another structure in HSE06.", "r²SCAN": 0.216, "LAK": 0.214, "HSE06": 0.217}], "agreement": {"margin": 0.016, "all methods": {"on_each_member's_sign": {"agree": 5, "disagree": 0}, "on_each_pair's_order": {"agree": 3, "disagree": 0, "too_close_to_tell": 7}}, "LAK against r²SCAN": {"on_each_member's_sign": {"agree": 5, "disagree": 0}, "on_each_pair's_order": {"agree": 3, "disagree": 0, "too_close_to_tell": 7}, "mean_difference": -0.0018, "mean_absolute_difference_as_percent_of_the_mean_size": 0.8, "mean_absolute_difference_in_changes_between_members_as_percent_of_their_mean_size": null}, "HSE06 against r²SCAN": {"on_each_member's_sign": {"agree": 5, "disagree": 0}, "on_each_pair's_order": {"agree": 3, "disagree": 0, "too_close_to_tell": 7}, "mean_difference": 0.0012, "mean_absolute_difference_as_percent_of_the_mean_size": 0.5, "mean_absolute_difference_in_changes_between_members_as_percent_of_their_mean_size": null}}}, {"quantity": "the mean over a film of the size of ²H's C_Q at an H on metal at charge −1, in MHz", "methods_and_checks": ["Plane-wave PAW DFT in VASP 6.6.1, with the potentials In_d, Ga_d_GW, Zn, O and H, at 450 eV, in a periodic amorphous cell of about 72 metal atoms, made self-consistent at the one k-point (¼, ¼, ¼). Each run begins with a rough one in PBEsol, which in a charged cell gives a BRMIX warning, as it starts from neutral atoms. Every run is a single point at a structure that r²SCAN relaxed in our DFT code, in a cell that a learned potential had quenched. A defect's structure is a minimum from a search about one site. It needn't be the lowest there, nor its charge the stable one. The cell has one defect for about 100 O, and a uniform background cancels any charge. Its O are matched to the perfect film's by the least movement, which also names any vacant site, and a distance from the defect is from the nearest of that site and its H. r²SCAN and LAK are meta-GGAs, and HSE06 is a screened hybrid. A quadrupole coupling, as NMR sees it, is C_Q = eQV_zz/h, where V_zz is the largest principal value in size of the electric field gradient at the nucleus, with the atoms at rest and no spin. η is that tensor's asymmetry, from 0 to 1, and near 1 the sign of C_Q means little. Q is 2.85783 for ²H, −25.58 for ¹⁷O, 772 for ¹¹⁵In, 107 for ⁷¹Ga and 122 for ⁶⁷Zn, in mb (Pyykkö, Mol. Phys. 116, 1328, 2018), the last good to 8%. The cores are frozen, so their polarisation is left out. The atoms described are any H, any hydroxyl's O, the nearest metal to any H on metal and, where electrons are trapped, the nearby metal or pair of metals whose spheres gain most s electrons in r²SCAN. Beside an H, those must also match the metals that hold the electrons in our DFT code. If that leaves no O or no metal, the most changed one is added, which is that within 4 Å whose 1s level the defect moves most, up or down. In, Ga and Zn count as bonded to O within 2.65, 2.35 and 2.5 Å, and to H within 2.45, 2.2 and 2.25, and H to O within 1.3. Against PySCF's r²SCAN with all electrons in 11 small molecules, the gradients at In, Ga and Zn were on average 10 to 12% too small with the usual potentials, and 2 to 4% with semicore ones, which free the next s and p shells. With either they were about 4% too small at O, and 3% too large at H. In four cells of amorphous InGaZnO₄, semicore potentials raised In's by 10%, Ga's by 9% and Zn's by 4%. No value here is corrected for that. In five defects' cells with the usual potentials, a cutoff of 600 eV or four k-points moved an element's in r²SCAN by under 1% on average. No larger cell was tried, and no second code has repeated a film. Against seven measured couplings of Zn, Ga and O in crystalline oxides and hydroxides, r²SCAN's median miss was 20%, which misses our bar of 15%, LAK's 20% and HSE06's 18%. r²SCAN's were 20 to 26% too small at three Ga, 43% at the one Zn, and up to 17% too large at three O. With semicore potentials, which we tried afterwards, its median miss was 18%. We found none at In or H, or in a film. Sites with no such form, which can be most of them, give no value. Two sites that lead to one form count once, and a quantity is over those that have it in all its methods. The methods share their atoms, so they can agree on a difference that is only the sample's scatter."], "members": [{"member": "In:Ga:Zn = 2:1:0, cooled at 10 K/ps", "note": "Over 32 values, with a standard error of about 0.003. In 32, the form is of a sort that usually isn't the lowest at this charge. In 13, the form leaves a lasting rearrangement of the film. In 2, the form relaxes to another structure in HSE06.", "r²SCAN": 0.059, "LAK": 0.061, "HSE06": 0.06}, {"member": "In:Ga:Zn = 2:1:1, cooled at 10 K/ps", "note": "Over 32 values, with a standard error of about 0.003. In 9, the form leaves a lasting rearrangement of the film. In 32, the form is of a sort that usually isn't the lowest at this charge. In 1, the form relaxes to another structure in HSE06.", "r²SCAN": 0.059, "LAK": 0.061, "HSE06": 0.061}, {"member": "In:Ga:Zn = 4:2:3, cooled at 10 K/ps", "note": "Over 24 values, with a standard error of about 0.002. In 24, the form is of a sort that usually isn't the lowest at this charge. In 7, the form leaves a lasting rearrangement of the film.", "r²SCAN": 0.056, "LAK": 0.058, "HSE06": 0.058}, {"member": "In:Ga:Zn = 2:1:2, cooled at 10 K/ps", "note": "Over 28 values, with a standard error of about 0.003. In 28, the form is of a sort that usually isn't the lowest at this charge. In 8, the form leaves a lasting rearrangement of the film. In 1, the form relaxes to another structure in HSE06.", "r²SCAN": 0.057, "LAK": 0.059, "HSE06": 0.058}, {"member": "In:Ga:Zn = 2:1:3, cooled at 10 K/ps", "note": "Over 28 values, with a standard error of about 0.003. In 13, the form leaves a lasting rearrangement of the film. In 28, the form is of a sort that usually isn't the lowest at this charge. In 1, the form relaxes to another structure in HSE06. In 1, the form lies over another that a wider search found at its site.", "r²SCAN": 0.062, "LAK": 0.064, "HSE06": 0.064}], "agreement": {"margin": 0.005, "all methods": {"on_each_member's_sign": {"agree": 5, "disagree": 0}, "on_each_pair's_order": {"agree": 1, "disagree": 0, "too_close_to_tell": 9}}, "LAK against r²SCAN": {"on_each_member's_sign": {"agree": 5, "disagree": 0}, "on_each_pair's_order": {"agree": 1, "disagree": 0, "too_close_to_tell": 9}, "mean_difference": 0.002, "mean_absolute_difference_as_percent_of_the_mean_size": 3.4, "mean_absolute_difference_in_changes_between_members_as_percent_of_their_mean_size": null}, "HSE06 against r²SCAN": {"on_each_member's_sign": {"agree": 5, "disagree": 0}, "on_each_pair's_order": {"agree": 1, "disagree": 0, "too_close_to_tell": 9}, "mean_difference": 0.0016, "mean_absolute_difference_as_percent_of_the_mean_size": 2.7, "mean_absolute_difference_in_changes_between_members_as_percent_of_their_mean_size": null}}}, {"quantity": "the mean over a film of the size of ¹¹⁵In's C_Q at a metal with a share of the trapped electrons at charge −1 (with two electrons trapped on metals), in MHz", "methods_and_checks": ["Plane-wave PAW DFT in VASP 6.6.1, with the potentials In_d, Ga_d_GW, Zn, O and H, at 450 eV, in a periodic amorphous cell of about 72 metal atoms, made self-consistent at the one k-point (¼, ¼, ¼). Each run begins with a rough one in PBEsol, which in a charged cell gives a BRMIX warning, as it starts from neutral atoms. Every run is a single point at a structure that r²SCAN relaxed in our DFT code, in a cell that a learned potential had quenched. A defect's structure is a minimum from a search about one site. It needn't be the lowest there, nor its charge the stable one. The cell has one defect for about 100 O, and a uniform background cancels any charge. Its O are matched to the perfect film's by the least movement, which also names any vacant site, and a distance from the defect is from the nearest of that site and its H. r²SCAN and LAK are meta-GGAs, and HSE06 is a screened hybrid. A quadrupole coupling, as NMR sees it, is C_Q = eQV_zz/h, where V_zz is the largest principal value in size of the electric field gradient at the nucleus, with the atoms at rest and no spin. η is that tensor's asymmetry, from 0 to 1, and near 1 the sign of C_Q means little. Q is 2.85783 for ²H, −25.58 for ¹⁷O, 772 for ¹¹⁵In, 107 for ⁷¹Ga and 122 for ⁶⁷Zn, in mb (Pyykkö, Mol. Phys. 116, 1328, 2018), the last good to 8%. The cores are frozen, so their polarisation is left out. The atoms described are any H, any hydroxyl's O, the nearest metal to any H on metal and, where electrons are trapped, the nearby metal or pair of metals whose spheres gain most s electrons in r²SCAN. Beside an H, those must also match the metals that hold the electrons in our DFT code. If that leaves no O or no metal, the most changed one is added, which is that within 4 Å whose 1s level the defect moves most, up or down. In, Ga and Zn count as bonded to O within 2.65, 2.35 and 2.5 Å, and to H within 2.45, 2.2 and 2.25, and H to O within 1.3. Against PySCF's r²SCAN with all electrons in 11 small molecules, the gradients at In, Ga and Zn were on average 10 to 12% too small with the usual potentials, and 2 to 4% with semicore ones, which free the next s and p shells. With either they were about 4% too small at O, and 3% too large at H. In four cells of amorphous InGaZnO₄, semicore potentials raised In's by 10%, Ga's by 9% and Zn's by 4%. No value here is corrected for that. In five defects' cells with the usual potentials, a cutoff of 600 eV or four k-points moved an element's in r²SCAN by under 1% on average. No larger cell was tried, and no second code has repeated a film. Against seven measured couplings of Zn, Ga and O in crystalline oxides and hydroxides, r²SCAN's median miss was 20%, which misses our bar of 15%, LAK's 20% and HSE06's 18%. r²SCAN's were 20 to 26% too small at three Ga, 43% at the one Zn, and up to 17% too large at three O. With semicore potentials, which we tried afterwards, its median miss was 18%. We found none at In or H, or in a film. Sites with no such form, which can be most of them, give no value. Two sites that lead to one form count once, and a quantity is over those that have it in all its methods. The methods share their atoms, so they can agree on a difference that is only the sample's scatter."], "members": [{"member": "In:Ga:Zn = 2:1:0, cooled at 10 K/ps", "note": "Over 48 values, with a standard error of about 14. In 48, the form is of a sort that in HSE06 is almost never as stable as charge +1, except in Ga-rich films with no In. In 5, the form relaxes to another structure in HSE06. In 22, the form is shallow in r²SCAN, and may ionise in a larger cell. In 7, the form lies over another that a wider search found at its site. In 21, the form leaves a lasting rearrangement of the film.", "r²SCAN": 271.0, "LAK": 280.0, "HSE06": 288.0}, {"member": "In:Ga:Zn = 2:1:1, cooled at 10 K/ps", "note": "Over 45 values, with a standard error of about 14. In 29, the form is shallow in r²SCAN, and may ionise in a larger cell. In 24, the form leaves a lasting rearrangement of the film. In 45, the form is of a sort that in HSE06 is almost never as stable as charge +1, except in Ga-rich films with no In. In 7, the form lies over another that a wider search found at its site. In 7, the form relaxes to another structure in HSE06.", "r²SCAN": 266.0, "LAK": 276.0, "HSE06": 285.0}, {"member": "In:Ga:Zn = 4:2:3, cooled at 10 K/ps", "note": "Over 30 values, with a standard error of about 17. In 21, the form is shallow in r²SCAN, and may ionise in a larger cell. In 30, the form is of a sort that in HSE06 is almost never as stable as charge +1, except in Ga-rich films with no In. In 13, the form leaves a lasting rearrangement of the film. In 1, the form lies over another that a wider search found at its site.", "r²SCAN": 261.0, "LAK": 271.0, "HSE06": 280.0}, {"member": "In:Ga:Zn = 2:1:2, cooled at 10 K/ps", "note": "Over 34 values, with a standard error of about 14. In 22, the form is shallow in r²SCAN, and may ionise in a larger cell. In 20, the form leaves a lasting rearrangement of the film. In 34, the form is of a sort that in HSE06 is almost never as stable as charge +1, except in Ga-rich films with no In. In 8, the form lies over another that a wider search found at its site. In 3, the form relaxes to another structure in HSE06.", "r²SCAN": 269.0, "LAK": 280.0, "HSE06": 289.0}, {"member": "In:Ga:Zn = 2:1:3, cooled at 10 K/ps", "note": "Over 29 values, with a standard error of about 19. In 18, the form leaves a lasting rearrangement of the film. In 29, the form is of a sort that in HSE06 is almost never as stable as charge +1, except in Ga-rich films with no In. In 13, the form is shallow in r²SCAN, and may ionise in a larger cell. In 4, the form lies over another that a wider search found at its site. In 2, the form relaxes to another structure in HSE06.", "r²SCAN": 311.0, "LAK": 323.0}]}, {"quantity": "the mean over a film of the size of ¹¹⁵In's C_Q at the most changed metal within 4 Å at charge +1, in MHz", "methods_and_checks": ["Plane-wave PAW DFT in VASP 6.6.1, with the potentials In_d, Ga_d_GW, Zn, O and H, at 450 eV, in a periodic amorphous cell of about 72 metal atoms, made self-consistent at the one k-point (¼, ¼, ¼). Each run begins with a rough one in PBEsol, which in a charged cell gives a BRMIX warning, as it starts from neutral atoms. Every run is a single point at a structure that r²SCAN relaxed in our DFT code, in a cell that a learned potential had quenched. A defect's structure is a minimum from a search about one site. It needn't be the lowest there, nor its charge the stable one. The cell has one defect for about 100 O, and a uniform background cancels any charge. Its O are matched to the perfect film's by the least movement, which also names any vacant site, and a distance from the defect is from the nearest of that site and its H. r²SCAN and LAK are meta-GGAs, and HSE06 is a screened hybrid. A quadrupole coupling, as NMR sees it, is C_Q = eQV_zz/h, where V_zz is the largest principal value in size of the electric field gradient at the nucleus, with the atoms at rest and no spin. η is that tensor's asymmetry, from 0 to 1, and near 1 the sign of C_Q means little. Q is 2.85783 for ²H, −25.58 for ¹⁷O, 772 for ¹¹⁵In, 107 for ⁷¹Ga and 122 for ⁶⁷Zn, in mb (Pyykkö, Mol. Phys. 116, 1328, 2018), the last good to 8%. The cores are frozen, so their polarisation is left out. The atoms described are any H, any hydroxyl's O, the nearest metal to any H on metal and, where electrons are trapped, the nearby metal or pair of metals whose spheres gain most s electrons in r²SCAN. Beside an H, those must also match the metals that hold the electrons in our DFT code. If that leaves no O or no metal, the most changed one is added, which is that within 4 Å whose 1s level the defect moves most, up or down. In, Ga and Zn count as bonded to O within 2.65, 2.35 and 2.5 Å, and to H within 2.45, 2.2 and 2.25, and H to O within 1.3. Against PySCF's r²SCAN with all electrons in 11 small molecules, the gradients at In, Ga and Zn were on average 10 to 12% too small with the usual potentials, and 2 to 4% with semicore ones, which free the next s and p shells. With either they were about 4% too small at O, and 3% too large at H. In four cells of amorphous InGaZnO₄, semicore potentials raised In's by 10%, Ga's by 9% and Zn's by 4%. No value here is corrected for that. In five defects' cells with the usual potentials, a cutoff of 600 eV or four k-points moved an element's in r²SCAN by under 1% on average. No larger cell was tried, and no second code has repeated a film. Against seven measured couplings of Zn, Ga and O in crystalline oxides and hydroxides, r²SCAN's median miss was 20%, which misses our bar of 15%, LAK's 20% and HSE06's 18%. r²SCAN's were 20 to 26% too small at three Ga, 43% at the one Zn, and up to 17% too large at three O. With semicore potentials, which we tried afterwards, its median miss was 18%. We found none at In or H, or in a film. Sites with no such form, which can be most of them, give no value. Two sites that lead to one form count once, and a quantity is over those that have it in all its methods. The methods share their atoms, so they can agree on a difference that is only the sample's scatter."], "members": [{"member": "In:Ga:Zn = 2:1:0, cooled at 10 K/ps", "note": "Over 19 values, with a standard error of about 20. In 3, the form leaves a lasting rearrangement of the film. In 1, the form lies over another that a wider search found at its site.", "r²SCAN": 215.0, "LAK": 213.0, "HSE06": 227.0}, {"member": "In:Ga:Zn = 2:1:1, cooled at 10 K/ps", "note": "Over 19 values, with a standard error of about 18. In 4, the form leaves a lasting rearrangement of the film. In 3, the form lies over another that a wider search found at its site.", "r²SCAN": 245.0, "LAK": 243.0, "HSE06": 258.0}, {"member": "In:Ga:Zn = 4:2:3, cooled at 10 K/ps", "note": "Over 10 values, with a standard error of about 27. In 2, the form leaves a lasting rearrangement of the film. In 2, the form relaxes to another structure in HSE06.", "r²SCAN": 196.0, "LAK": 194.0, "HSE06": 207.0}, {"member": "In:Ga:Zn = 2:1:2, cooled at 10 K/ps", "note": "Over 12 values, with a standard error of about 23. In 4, the form leaves a lasting rearrangement of the film. In 3, the form lies over another that a wider search found at its site.", "r²SCAN": 227.0, "LAK": 224.0}, {"member": "In:Ga:Zn = 2:1:3, cooled at 10 K/ps", "note": "Over 12 values, with a standard error of about 22. In 1, the form lies over another that a wider search found at its site. In 2, the form leaves a lasting rearrangement of the film.", "r²SCAN": 204.0, "LAK": 202.0, "HSE06": 216.0}]}, {"quantity": "the mean over a film of the size of ¹¹⁵In's C_Q at the nearest metal to an H on metal at charge −1, in MHz", "methods_and_checks": ["Plane-wave PAW DFT in VASP 6.6.1, with the potentials In_d, Ga_d_GW, Zn, O and H, at 450 eV, in a periodic amorphous cell of about 72 metal atoms, made self-consistent at the one k-point (¼, ¼, ¼). Each run begins with a rough one in PBEsol, which in a charged cell gives a BRMIX warning, as it starts from neutral atoms. Every run is a single point at a structure that r²SCAN relaxed in our DFT code, in a cell that a learned potential had quenched. A defect's structure is a minimum from a search about one site. It needn't be the lowest there, nor its charge the stable one. The cell has one defect for about 100 O, and a uniform background cancels any charge. Its O are matched to the perfect film's by the least movement, which also names any vacant site, and a distance from the defect is from the nearest of that site and its H. r²SCAN and LAK are meta-GGAs, and HSE06 is a screened hybrid. A quadrupole coupling, as NMR sees it, is C_Q = eQV_zz/h, where V_zz is the largest principal value in size of the electric field gradient at the nucleus, with the atoms at rest and no spin. η is that tensor's asymmetry, from 0 to 1, and near 1 the sign of C_Q means little. Q is 2.85783 for ²H, −25.58 for ¹⁷O, 772 for ¹¹⁵In, 107 for ⁷¹Ga and 122 for ⁶⁷Zn, in mb (Pyykkö, Mol. Phys. 116, 1328, 2018), the last good to 8%. The cores are frozen, so their polarisation is left out. The atoms described are any H, any hydroxyl's O, the nearest metal to any H on metal and, where electrons are trapped, the nearby metal or pair of metals whose spheres gain most s electrons in r²SCAN. Beside an H, those must also match the metals that hold the electrons in our DFT code. If that leaves no O or no metal, the most changed one is added, which is that within 4 Å whose 1s level the defect moves most, up or down. In, Ga and Zn count as bonded to O within 2.65, 2.35 and 2.5 Å, and to H within 2.45, 2.2 and 2.25, and H to O within 1.3. Against PySCF's r²SCAN with all electrons in 11 small molecules, the gradients at In, Ga and Zn were on average 10 to 12% too small with the usual potentials, and 2 to 4% with semicore ones, which free the next s and p shells. With either they were about 4% too small at O, and 3% too large at H. In four cells of amorphous InGaZnO₄, semicore potentials raised In's by 10%, Ga's by 9% and Zn's by 4%. No value here is corrected for that. In five defects' cells with the usual potentials, a cutoff of 600 eV or four k-points moved an element's in r²SCAN by under 1% on average. No larger cell was tried, and no second code has repeated a film. Against seven measured couplings of Zn, Ga and O in crystalline oxides and hydroxides, r²SCAN's median miss was 20%, which misses our bar of 15%, LAK's 20% and HSE06's 18%. r²SCAN's were 20 to 26% too small at three Ga, 43% at the one Zn, and up to 17% too large at three O. With semicore potentials, which we tried afterwards, its median miss was 18%. We found none at In or H, or in a film. Sites with no such form, which can be most of them, give no value. Two sites that lead to one form count once, and a quantity is over those that have it in all its methods. The methods share their atoms, so they can agree on a difference that is only the sample's scatter."], "members": [{"member": "In:Ga:Zn = 2:1:0, cooled at 10 K/ps", "note": "Over 21 values, with a standard error of about 20. In 10, the form leaves a lasting rearrangement of the film. In 21, the form is of a sort that usually isn't the lowest at this charge.", "r²SCAN": 245.0, "LAK": 244.0, "HSE06": 256.0}, {"member": "In:Ga:Zn = 2:1:1, cooled at 10 K/ps", "note": "Over 14 values, with a standard error of about 22. In 4, the form leaves a lasting rearrangement of the film. In 14, the form is of a sort that usually isn't the lowest at this charge. In 1, the form relaxes to another structure in HSE06."}, {"member": "In:Ga:Zn = 4:2:3, cooled at 10 K/ps", "note": "Over 14 values, with a standard error of about 27. In 14, the form is of a sort that usually isn't the lowest at this charge. In 3, the form leaves a lasting rearrangement of the film."}, {"member": "In:Ga:Zn = 2:1:2, cooled at 10 K/ps", "note": "Over 7 values, with a standard error of about 28. In 7, the form is of a sort that usually isn't the lowest at this charge. In 1, the form relaxes to another structure in HSE06. In 2, the form leaves a lasting rearrangement of the film."}, {"member": "In:Ga:Zn = 2:1:3, cooled at 10 K/ps", "note": "Over 6 values, with a standard error of about 49. In 3, the form leaves a lasting rearrangement of the film. In 6, the form is of a sort that usually isn't the lowest at this charge."}]}, {"quantity": "the mean over a film of the size of ¹⁷O's C_Q at a hydroxyl's O at charge +1, in MHz", "methods_and_checks": ["Plane-wave PAW DFT in VASP 6.6.1, with the potentials In_d, Ga_d_GW, Zn, O and H, at 450 eV, in a periodic amorphous cell of about 72 metal atoms, made self-consistent at the one k-point (¼, ¼, ¼). Each run begins with a rough one in PBEsol, which in a charged cell gives a BRMIX warning, as it starts from neutral atoms. Every run is a single point at a structure that r²SCAN relaxed in our DFT code, in a cell that a learned potential had quenched. A defect's structure is a minimum from a search about one site. It needn't be the lowest there, nor its charge the stable one. The cell has one defect for about 100 O, and a uniform background cancels any charge. Its O are matched to the perfect film's by the least movement, which also names any vacant site, and a distance from the defect is from the nearest of that site and its H. r²SCAN and LAK are meta-GGAs, and HSE06 is a screened hybrid. A quadrupole coupling, as NMR sees it, is C_Q = eQV_zz/h, where V_zz is the largest principal value in size of the electric field gradient at the nucleus, with the atoms at rest and no spin. η is that tensor's asymmetry, from 0 to 1, and near 1 the sign of C_Q means little. Q is 2.85783 for ²H, −25.58 for ¹⁷O, 772 for ¹¹⁵In, 107 for ⁷¹Ga and 122 for ⁶⁷Zn, in mb (Pyykkö, Mol. Phys. 116, 1328, 2018), the last good to 8%. The cores are frozen, so their polarisation is left out. The atoms described are any H, any hydroxyl's O, the nearest metal to any H on metal and, where electrons are trapped, the nearby metal or pair of metals whose spheres gain most s electrons in r²SCAN. Beside an H, those must also match the metals that hold the electrons in our DFT code. If that leaves no O or no metal, the most changed one is added, which is that within 4 Å whose 1s level the defect moves most, up or down. In, Ga and Zn count as bonded to O within 2.65, 2.35 and 2.5 Å, and to H within 2.45, 2.2 and 2.25, and H to O within 1.3. Against PySCF's r²SCAN with all electrons in 11 small molecules, the gradients at In, Ga and Zn were on average 10 to 12% too small with the usual potentials, and 2 to 4% with semicore ones, which free the next s and p shells. With either they were about 4% too small at O, and 3% too large at H. In four cells of amorphous InGaZnO₄, semicore potentials raised In's by 10%, Ga's by 9% and Zn's by 4%. No value here is corrected for that. In five defects' cells with the usual potentials, a cutoff of 600 eV or four k-points moved an element's in r²SCAN by under 1% on average. No larger cell was tried, and no second code has repeated a film. Against seven measured couplings of Zn, Ga and O in crystalline oxides and hydroxides, r²SCAN's median miss was 20%, which misses our bar of 15%, LAK's 20% and HSE06's 18%. r²SCAN's were 20 to 26% too small at three Ga, 43% at the one Zn, and up to 17% too large at three O. With semicore potentials, which we tried afterwards, its median miss was 18%. We found none at In or H, or in a film. Sites with no such form, which can be most of them, give no value. Two sites that lead to one form count once, and a quantity is over those that have it in all its methods. The methods share their atoms, so they can agree on a difference that is only the sample's scatter."], "members": [{"member": "In:Ga:Zn = 2:1:0, cooled at 10 K/ps", "note": "Over 33 values, with a standard error of about 0.21. In 4, the form leaves a lasting rearrangement of the film. In 2, the form lies over another that a wider search found at its site.", "r²SCAN": 5.23, "LAK": 5.44, "HSE06": 5.25}, {"member": "In:Ga:Zn = 2:1:1, cooled at 10 K/ps", "note": "Over 33 values, with a standard error of about 0.18. In 7, the form leaves a lasting rearrangement of the film. In 1, the form relaxes to another structure in HSE06. In 4, the form lies over another that a wider search found at its site.", "r²SCAN": 5.31, "LAK": 5.51, "HSE06": 5.34}, {"member": "In:Ga:Zn = 4:2:3, cooled at 10 K/ps", "note": "Over 24 values, with a standard error of about 0.22. In 3, the form lies over another that a wider search found at its site. In 5, the form leaves a lasting rearrangement of the film. In 2, the form relaxes to another structure in HSE06.", "r²SCAN": 5.23, "LAK": 5.47, "HSE06": 5.27}, {"member": "In:Ga:Zn = 2:1:2, cooled at 10 K/ps", "note": "Over 28 values, with a standard error of about 0.20. In 8, the form leaves a lasting rearrangement of the film. In 5, the form lies over another that a wider search found at its site. In 1, the form relaxes to another structure in HSE06.", "r²SCAN": 5.15, "LAK": 5.36, "HSE06": 5.2}, {"member": "In:Ga:Zn = 2:1:3, cooled at 10 K/ps", "note": "Over 29 values, with a standard error of about 0.18. In 3, the form lies over another that a wider search found at its site. In 11, the form leaves a lasting rearrangement of the film.", "r²SCAN": 5.12, "LAK": 5.37, "HSE06": 5.16}], "agreement": {"margin": 0.3, "all methods": {"on_each_member's_sign": {"agree": 5, "disagree": 0}, "on_each_pair's_order": {"agree": 0, "disagree": 0}}, "LAK against r²SCAN": {"on_each_member's_sign": {"agree": 5, "disagree": 0}, "on_each_pair's_order": {"agree": 0, "disagree": 0}, "mean_difference": 0.222, "mean_absolute_difference_as_percent_of_the_mean_size": 4.3, "mean_absolute_difference_in_changes_between_members_as_percent_of_their_mean_size": null}, "HSE06 against r²SCAN": {"on_each_member's_sign": {"agree": 5, "disagree": 0}, "on_each_pair's_order": {"agree": 0, "disagree": 0}, "mean_difference": 0.036, "mean_absolute_difference_as_percent_of_the_mean_size": 0.7, "mean_absolute_difference_in_changes_between_members_as_percent_of_their_mean_size": null}}}, {"quantity": "the mean over a film of the size of ¹⁷O's C_Q at a hydroxyl's O at charge −1 (with two electrons trapped on metals), in MHz", "methods_and_checks": ["Plane-wave PAW DFT in VASP 6.6.1, with the potentials In_d, Ga_d_GW, Zn, O and H, at 450 eV, in a periodic amorphous cell of about 72 metal atoms, made self-consistent at the one k-point (¼, ¼, ¼). Each run begins with a rough one in PBEsol, which in a charged cell gives a BRMIX warning, as it starts from neutral atoms. Every run is a single point at a structure that r²SCAN relaxed in our DFT code, in a cell that a learned potential had quenched. A defect's structure is a minimum from a search about one site. It needn't be the lowest there, nor its charge the stable one. The cell has one defect for about 100 O, and a uniform background cancels any charge. Its O are matched to the perfect film's by the least movement, which also names any vacant site, and a distance from the defect is from the nearest of that site and its H. r²SCAN and LAK are meta-GGAs, and HSE06 is a screened hybrid. A quadrupole coupling, as NMR sees it, is C_Q = eQV_zz/h, where V_zz is the largest principal value in size of the electric field gradient at the nucleus, with the atoms at rest and no spin. η is that tensor's asymmetry, from 0 to 1, and near 1 the sign of C_Q means little. Q is 2.85783 for ²H, −25.58 for ¹⁷O, 772 for ¹¹⁵In, 107 for ⁷¹Ga and 122 for ⁶⁷Zn, in mb (Pyykkö, Mol. Phys. 116, 1328, 2018), the last good to 8%. The cores are frozen, so their polarisation is left out. The atoms described are any H, any hydroxyl's O, the nearest metal to any H on metal and, where electrons are trapped, the nearby metal or pair of metals whose spheres gain most s electrons in r²SCAN. Beside an H, those must also match the metals that hold the electrons in our DFT code. If that leaves no O or no metal, the most changed one is added, which is that within 4 Å whose 1s level the defect moves most, up or down. In, Ga and Zn count as bonded to O within 2.65, 2.35 and 2.5 Å, and to H within 2.45, 2.2 and 2.25, and H to O within 1.3. Against PySCF's r²SCAN with all electrons in 11 small molecules, the gradients at In, Ga and Zn were on average 10 to 12% too small with the usual potentials, and 2 to 4% with semicore ones, which free the next s and p shells. With either they were about 4% too small at O, and 3% too large at H. In four cells of amorphous InGaZnO₄, semicore potentials raised In's by 10%, Ga's by 9% and Zn's by 4%. No value here is corrected for that. In five defects' cells with the usual potentials, a cutoff of 600 eV or four k-points moved an element's in r²SCAN by under 1% on average. No larger cell was tried, and no second code has repeated a film. Against seven measured couplings of Zn, Ga and O in crystalline oxides and hydroxides, r²SCAN's median miss was 20%, which misses our bar of 15%, LAK's 20% and HSE06's 18%. r²SCAN's were 20 to 26% too small at three Ga, 43% at the one Zn, and up to 17% too large at three O. With semicore potentials, which we tried afterwards, its median miss was 18%. We found none at In or H, or in a film. Sites with no such form, which can be most of them, give no value. Two sites that lead to one form count once, and a quantity is over those that have it in all its methods. The methods share their atoms, so they can agree on a difference that is only the sample's scatter."], "members": [{"member": "In:Ga:Zn = 2:1:0, cooled at 10 K/ps", "note": "Over 33 values, with a standard error of about 0.18. In 17, the form is shallow in r²SCAN, and may ionise in a larger cell. In 15, the form leaves a lasting rearrangement of the film. In 33, the form is of a sort that in HSE06 is almost never as stable as charge +1, except in Ga-rich films with no In. In 4, the form relaxes to another structure in HSE06. In 6, the form lies over another that a wider search found at its site.", "r²SCAN": 5.35, "LAK": 5.63, "HSE06": 5.35}, {"member": "In:Ga:Zn = 2:1:1, cooled at 10 K/ps", "note": "Over 33 values, with a standard error of about 0.18. In 20, the form is shallow in r²SCAN, and may ionise in a larger cell. In 17, the form leaves a lasting rearrangement of the film. In 33, the form is of a sort that in HSE06 is almost never as stable as charge +1, except in Ga-rich films with no In. In 5, the form lies over another that a wider search found at its site. In 5, the form relaxes to another structure in HSE06.", "r²SCAN": 5.33, "LAK": 5.58, "HSE06": 5.37}, {"member": "In:Ga:Zn = 4:2:3, cooled at 10 K/ps", "note": "Over 24 values, with a standard error of about 0.21. In 16, the form is shallow in r²SCAN, and may ionise in a larger cell. In 24, the form is of a sort that in HSE06 is almost never as stable as charge +1, except in Ga-rich films with no In. In 10, the form leaves a lasting rearrangement of the film. In 2, the form lies over another that a wider search found at its site.", "r²SCAN": 5.34, "LAK": 5.52, "HSE06": 5.4}, {"member": "In:Ga:Zn = 2:1:2, cooled at 10 K/ps", "note": "Over 30 values, with a standard error of about 0.20. In 19, the form is shallow in r²SCAN, and may ionise in a larger cell. In 19, the form leaves a lasting rearrangement of the film. In 30, the form is of a sort that in HSE06 is almost never as stable as charge +1, except in Ga-rich films with no In. In 6, the form lies over another that a wider search found at its site. In 2, the form relaxes to another structure in HSE06.", "r²SCAN": 5.35, "LAK": 5.58, "HSE06": 5.39}, {"member": "In:Ga:Zn = 2:1:3, cooled at 10 K/ps", "note": "Over 29 values, with a standard error of about 0.27. In 18, the form leaves a lasting rearrangement of the film. In 29, the form is of a sort that in HSE06 is almost never as stable as charge +1, except in Ga-rich films with no In. In 16, the form is shallow in r²SCAN, and may ionise in a larger cell. In 6, the form lies over another that a wider search found at its site. In 2, the form relaxes to another structure in HSE06.", "r²SCAN": 4.96, "LAK": 5.21, "HSE06": 5.01}], "agreement": {"margin": 0.38, "all methods": {"on_each_member's_sign": {"agree": 5, "disagree": 0}, "on_each_pair's_order": {"agree": 0, "disagree": 0}}, "LAK against r²SCAN": {"on_each_member's_sign": {"agree": 5, "disagree": 0}, "on_each_pair's_order": {"agree": 1, "disagree": 0, "too_close_to_tell": 9}, "mean_difference": 0.238, "mean_absolute_difference_as_percent_of_the_mean_size": 4.5, "mean_absolute_difference_in_changes_between_members_as_percent_of_their_mean_size": null}, "HSE06 against r²SCAN": {"on_each_member's_sign": {"agree": 5, "disagree": 0}, "on_each_pair's_order": {"agree": 0, "disagree": 0}, "mean_difference": 0.038, "mean_absolute_difference_as_percent_of_the_mean_size": 0.7, "mean_absolute_difference_in_changes_between_members_as_percent_of_their_mean_size": null}}}, {"quantity": "the mean over a film of the size of ¹⁷O's C_Q at the most changed O within 4 Å at charge −1, in MHz", "methods_and_checks": ["Plane-wave PAW DFT in VASP 6.6.1, with the potentials In_d, Ga_d_GW, Zn, O and H, at 450 eV, in a periodic amorphous cell of about 72 metal atoms, made self-consistent at the one k-point (¼, ¼, ¼). Each run begins with a rough one in PBEsol, which in a charged cell gives a BRMIX warning, as it starts from neutral atoms. Every run is a single point at a structure that r²SCAN relaxed in our DFT code, in a cell that a learned potential had quenched. A defect's structure is a minimum from a search about one site. It needn't be the lowest there, nor its charge the stable one. The cell has one defect for about 100 O, and a uniform background cancels any charge. Its O are matched to the perfect film's by the least movement, which also names any vacant site, and a distance from the defect is from the nearest of that site and its H. r²SCAN and LAK are meta-GGAs, and HSE06 is a screened hybrid. A quadrupole coupling, as NMR sees it, is C_Q = eQV_zz/h, where V_zz is the largest principal value in size of the electric field gradient at the nucleus, with the atoms at rest and no spin. η is that tensor's asymmetry, from 0 to 1, and near 1 the sign of C_Q means little. Q is 2.85783 for ²H, −25.58 for ¹⁷O, 772 for ¹¹⁵In, 107 for ⁷¹Ga and 122 for ⁶⁷Zn, in mb (Pyykkö, Mol. Phys. 116, 1328, 2018), the last good to 8%. The cores are frozen, so their polarisation is left out. The atoms described are any H, any hydroxyl's O, the nearest metal to any H on metal and, where electrons are trapped, the nearby metal or pair of metals whose spheres gain most s electrons in r²SCAN. Beside an H, those must also match the metals that hold the electrons in our DFT code. If that leaves no O or no metal, the most changed one is added, which is that within 4 Å whose 1s level the defect moves most, up or down. In, Ga and Zn count as bonded to O within 2.65, 2.35 and 2.5 Å, and to H within 2.45, 2.2 and 2.25, and H to O within 1.3. Against PySCF's r²SCAN with all electrons in 11 small molecules, the gradients at In, Ga and Zn were on average 10 to 12% too small with the usual potentials, and 2 to 4% with semicore ones, which free the next s and p shells. With either they were about 4% too small at O, and 3% too large at H. In four cells of amorphous InGaZnO₄, semicore potentials raised In's by 10%, Ga's by 9% and Zn's by 4%. No value here is corrected for that. In five defects' cells with the usual potentials, a cutoff of 600 eV or four k-points moved an element's in r²SCAN by under 1% on average. No larger cell was tried, and no second code has repeated a film. Against seven measured couplings of Zn, Ga and O in crystalline oxides and hydroxides, r²SCAN's median miss was 20%, which misses our bar of 15%, LAK's 20% and HSE06's 18%. r²SCAN's were 20 to 26% too small at three Ga, 43% at the one Zn, and up to 17% too large at three O. With semicore potentials, which we tried afterwards, its median miss was 18%. We found none at In or H, or in a film. Sites with no such form, which can be most of them, give no value. Two sites that lead to one form count once, and a quantity is over those that have it in all its methods. The methods share their atoms, so they can agree on a difference that is only the sample's scatter."], "members": [{"member": "In:Ga:Zn = 2:1:0, cooled at 10 K/ps", "note": "Over 32 values, with a standard error of about 0.25. In 32, the form is of a sort that usually isn't the lowest at this charge. In 13, the form leaves a lasting rearrangement of the film. In 2, the form relaxes to another structure in HSE06.", "r²SCAN": 3.93, "LAK": 3.68, "HSE06": 4.11}, {"member": "In:Ga:Zn = 2:1:1, cooled at 10 K/ps", "note": "Over 32 values, with a standard error of about 0.21. In 9, the form leaves a lasting rearrangement of the film. In 32, the form is of a sort that usually isn't the lowest at this charge. In 1, the form relaxes to another structure in HSE06.", "r²SCAN": 3.7, "LAK": 3.47, "HSE06": 3.85}, {"member": "In:Ga:Zn = 4:2:3, cooled at 10 K/ps", "note": "Over 24 values, with a standard error of about 0.26. In 24, the form is of a sort that usually isn't the lowest at this charge. In 7, the form leaves a lasting rearrangement of the film.", "r²SCAN": 3.48, "LAK": 3.28, "HSE06": 3.61}, {"member": "In:Ga:Zn = 2:1:2, cooled at 10 K/ps", "note": "Over 28 values, with a standard error of about 0.20. In 28, the form is of a sort that usually isn't the lowest at this charge. In 8, the form leaves a lasting rearrangement of the film. In 1, the form relaxes to another structure in HSE06.", "r²SCAN": 3.88, "LAK": 3.65, "HSE06": 4.03}, {"member": "In:Ga:Zn = 2:1:3, cooled at 10 K/ps", "note": "Over 28 values, with a standard error of about 0.23. In 13, the form leaves a lasting rearrangement of the film. In 28, the form is of a sort that usually isn't the lowest at this charge. In 1, the form relaxes to another structure in HSE06. In 1, the form lies over another that a wider search found at its site.", "r²SCAN": 3.69, "LAK": 3.48, "HSE06": 3.86}], "agreement": {"margin": 0.37, "all methods": {"on_each_member's_sign": {"agree": 5, "disagree": 0}, "on_each_pair's_order": {"agree": 1, "disagree": 0, "too_close_to_tell": 9}}, "LAK against r²SCAN": {"on_each_member's_sign": {"agree": 5, "disagree": 0}, "on_each_pair's_order": {"agree": 1, "disagree": 0, "too_close_to_tell": 9}, "mean_difference": -0.224, "mean_absolute_difference_as_percent_of_the_mean_size": 6.0, "mean_absolute_difference_in_changes_between_members_as_percent_of_their_mean_size": null}, "HSE06 against r²SCAN": {"on_each_member's_sign": {"agree": 5, "disagree": 0}, "on_each_pair's_order": {"agree": 2, "disagree": 0, "too_close_to_tell": 8}, "mean_difference": 0.156, "mean_absolute_difference_as_percent_of_the_mean_size": 4.2, "mean_absolute_difference_in_changes_between_members_as_percent_of_their_mean_size": null}}}, {"quantity": "the mean over a film of the size of ⁷¹Ga's C_Q at a metal with a share of the trapped electrons at charge −1 (with two electrons trapped on metals), in MHz", "methods_and_checks": ["Plane-wave PAW DFT in VASP 6.6.1, with the potentials In_d, Ga_d_GW, Zn, O and H, at 450 eV, in a periodic amorphous cell of about 72 metal atoms, made self-consistent at the one k-point (¼, ¼, ¼). Each run begins with a rough one in PBEsol, which in a charged cell gives a BRMIX warning, as it starts from neutral atoms. Every run is a single point at a structure that r²SCAN relaxed in our DFT code, in a cell that a learned potential had quenched. A defect's structure is a minimum from a search about one site. It needn't be the lowest there, nor its charge the stable one. The cell has one defect for about 100 O, and a uniform background cancels any charge. Its O are matched to the perfect film's by the least movement, which also names any vacant site, and a distance from the defect is from the nearest of that site and its H. r²SCAN and LAK are meta-GGAs, and HSE06 is a screened hybrid. A quadrupole coupling, as NMR sees it, is C_Q = eQV_zz/h, where V_zz is the largest principal value in size of the electric field gradient at the nucleus, with the atoms at rest and no spin. η is that tensor's asymmetry, from 0 to 1, and near 1 the sign of C_Q means little. Q is 2.85783 for ²H, −25.58 for ¹⁷O, 772 for ¹¹⁵In, 107 for ⁷¹Ga and 122 for ⁶⁷Zn, in mb (Pyykkö, Mol. Phys. 116, 1328, 2018), the last good to 8%. The cores are frozen, so their polarisation is left out. The atoms described are any H, any hydroxyl's O, the nearest metal to any H on metal and, where electrons are trapped, the nearby metal or pair of metals whose spheres gain most s electrons in r²SCAN. Beside an H, those must also match the metals that hold the electrons in our DFT code. If that leaves no O or no metal, the most changed one is added, which is that within 4 Å whose 1s level the defect moves most, up or down. In, Ga and Zn count as bonded to O within 2.65, 2.35 and 2.5 Å, and to H within 2.45, 2.2 and 2.25, and H to O within 1.3. Against PySCF's r²SCAN with all electrons in 11 small molecules, the gradients at In, Ga and Zn were on average 10 to 12% too small with the usual potentials, and 2 to 4% with semicore ones, which free the next s and p shells. With either they were about 4% too small at O, and 3% too large at H. In four cells of amorphous InGaZnO₄, semicore potentials raised In's by 10%, Ga's by 9% and Zn's by 4%. No value here is corrected for that. In five defects' cells with the usual potentials, a cutoff of 600 eV or four k-points moved an element's in r²SCAN by under 1% on average. No larger cell was tried, and no second code has repeated a film. Against seven measured couplings of Zn, Ga and O in crystalline oxides and hydroxides, r²SCAN's median miss was 20%, which misses our bar of 15%, LAK's 20% and HSE06's 18%. r²SCAN's were 20 to 26% too small at three Ga, 43% at the one Zn, and up to 17% too large at three O. With semicore potentials, which we tried afterwards, its median miss was 18%. We found none at In or H, or in a film. Sites with no such form, which can be most of them, give no value. Two sites that lead to one form count once, and a quantity is over those that have it in all its methods. The methods share their atoms, so they can agree on a difference that is only the sample's scatter."], "members": [{"member": "In:Ga:Zn = 2:1:0, cooled at 10 K/ps", "note": "Over 10 values, with a standard error of about 2.8. In 6, the form is shallow in r²SCAN, and may ionise in a larger cell. In 6, the form leaves a lasting rearrangement of the film. In 10, the form is of a sort that in HSE06 is almost never as stable as charge +1, except in Ga-rich films with no In. In 3, the form lies over another that a wider search found at its site. In 1, the form relaxes to another structure in HSE06.", "LAK": 18.4, "HSE06": 18.3}, {"member": "In:Ga:Zn = 2:1:1, cooled at 10 K/ps", "note": "Over 5 values, with a standard error of about 3.8. In 2, the form is shallow in r²SCAN, and may ionise in a larger cell. In 3, the form leaves a lasting rearrangement of the film. In 5, the form is of a sort that in HSE06 is almost never as stable as charge +1, except in Ga-rich films with no In. In 1, the form lies over another that a wider search found at its site. In 1, the form relaxes to another structure in HSE06.", "r²SCAN": 20.0, "LAK": 21.1, "HSE06": 20.8}, {"member": "In:Ga:Zn = 4:2:3, cooled at 10 K/ps", "note": "Over 4 values, with a standard error of about 4.5. In 1, the form lies over another that a wider search found at its site. In 4, the form is of a sort that in HSE06 is almost never as stable as charge +1, except in Ga-rich films with no In. In 1, the form leaves a lasting rearrangement of the film.", "LAK": 19.1, "HSE06": 18.8}, {"member": "In:Ga:Zn = 2:1:2, cooled at 10 K/ps", "note": "Over 4 values, with a standard error of about 3.2. In 1, the form is shallow in r²SCAN, and may ionise in a larger cell. In 3, the form leaves a lasting rearrangement of the film. In 4, the form is of a sort that in HSE06 is almost never as stable as charge +1, except in Ga-rich films with no In.", "r²SCAN": 15.2, "LAK": 16.0}, {"member": "In:Ga:Zn = 2:1:3, cooled at 10 K/ps", "note": "Over 5 values, with a standard error of about 3.6. In 1, the form is shallow in r²SCAN, and may ionise in a larger cell. In 4, the form leaves a lasting rearrangement of the film. In 2, the form lies over another that a wider search found at its site. In 5, the form is of a sort that in HSE06 is almost never as stable as charge +1, except in Ga-rich films with no In.", "r²SCAN": 22.6, "LAK": 24.2, "HSE06": 23.9}]}, {"quantity": "the mean over a film of the size of ⁷¹Ga's C_Q at the most changed metal within 4 Å at charge +1, in MHz", "methods_and_checks": ["Plane-wave PAW DFT in VASP 6.6.1, with the potentials In_d, Ga_d_GW, Zn, O and H, at 450 eV, in a periodic amorphous cell of about 72 metal atoms, made self-consistent at the one k-point (¼, ¼, ¼). Each run begins with a rough one in PBEsol, which in a charged cell gives a BRMIX warning, as it starts from neutral atoms. Every run is a single point at a structure that r²SCAN relaxed in our DFT code, in a cell that a learned potential had quenched. A defect's structure is a minimum from a search about one site. It needn't be the lowest there, nor its charge the stable one. The cell has one defect for about 100 O, and a uniform background cancels any charge. Its O are matched to the perfect film's by the least movement, which also names any vacant site, and a distance from the defect is from the nearest of that site and its H. r²SCAN and LAK are meta-GGAs, and HSE06 is a screened hybrid. A quadrupole coupling, as NMR sees it, is C_Q = eQV_zz/h, where V_zz is the largest principal value in size of the electric field gradient at the nucleus, with the atoms at rest and no spin. η is that tensor's asymmetry, from 0 to 1, and near 1 the sign of C_Q means little. Q is 2.85783 for ²H, −25.58 for ¹⁷O, 772 for ¹¹⁵In, 107 for ⁷¹Ga and 122 for ⁶⁷Zn, in mb (Pyykkö, Mol. Phys. 116, 1328, 2018), the last good to 8%. The cores are frozen, so their polarisation is left out. The atoms described are any H, any hydroxyl's O, the nearest metal to any H on metal and, where electrons are trapped, the nearby metal or pair of metals whose spheres gain most s electrons in r²SCAN. Beside an H, those must also match the metals that hold the electrons in our DFT code. If that leaves no O or no metal, the most changed one is added, which is that within 4 Å whose 1s level the defect moves most, up or down. In, Ga and Zn count as bonded to O within 2.65, 2.35 and 2.5 Å, and to H within 2.45, 2.2 and 2.25, and H to O within 1.3. Against PySCF's r²SCAN with all electrons in 11 small molecules, the gradients at In, Ga and Zn were on average 10 to 12% too small with the usual potentials, and 2 to 4% with semicore ones, which free the next s and p shells. With either they were about 4% too small at O, and 3% too large at H. In four cells of amorphous InGaZnO₄, semicore potentials raised In's by 10%, Ga's by 9% and Zn's by 4%. No value here is corrected for that. In five defects' cells with the usual potentials, a cutoff of 600 eV or four k-points moved an element's in r²SCAN by under 1% on average. No larger cell was tried, and no second code has repeated a film. Against seven measured couplings of Zn, Ga and O in crystalline oxides and hydroxides, r²SCAN's median miss was 20%, which misses our bar of 15%, LAK's 20% and HSE06's 18%. r²SCAN's were 20 to 26% too small at three Ga, 43% at the one Zn, and up to 17% too large at three O. With semicore potentials, which we tried afterwards, its median miss was 18%. We found none at In or H, or in a film. Sites with no such form, which can be most of them, give no value. Two sites that lead to one form count once, and a quantity is over those that have it in all its methods. The methods share their atoms, so they can agree on a difference that is only the sample's scatter."], "members": [{"member": "In:Ga:Zn = 2:1:0, cooled at 10 K/ps", "note": "Over 14 values, with a standard error of about 1.1. In 1, the form lies over another that a wider search found at its site. In 1, the form leaves a lasting rearrangement of the film.", "r²SCAN": 21.1, "LAK": 21.3, "HSE06": 21.8}, {"member": "In:Ga:Zn = 2:1:1, cooled at 10 K/ps", "note": "Over 7 values, with a standard error of about 1.5. In 1, the form leaves a lasting rearrangement of the film. In 1, the form lies over another that a wider search found at its site.", "r²SCAN": 19.4, "LAK": 19.6}, {"member": "In:Ga:Zn = 2:1:3, cooled at 10 K/ps", "note": "Over 4 values, with a standard error of about 1.6. In 1, the form leaves a lasting rearrangement of the film. In 1, the form lies over another that a wider search found at its site.", "r²SCAN": 24.9, "LAK": 25.2, "HSE06": 25.9}]}, {"quantity": "the mean over a film of the size of ⁷¹Ga's C_Q at the nearest metal to an H on metal at charge −1, in MHz", "methods_and_checks": ["Plane-wave PAW DFT in VASP 6.6.1, with the potentials In_d, Ga_d_GW, Zn, O and H, at 450 eV, in a periodic amorphous cell of about 72 metal atoms, made self-consistent at the one k-point (¼, ¼, ¼). Each run begins with a rough one in PBEsol, which in a charged cell gives a BRMIX warning, as it starts from neutral atoms. Every run is a single point at a structure that r²SCAN relaxed in our DFT code, in a cell that a learned potential had quenched. A defect's structure is a minimum from a search about one site. It needn't be the lowest there, nor its charge the stable one. The cell has one defect for about 100 O, and a uniform background cancels any charge. Its O are matched to the perfect film's by the least movement, which also names any vacant site, and a distance from the defect is from the nearest of that site and its H. r²SCAN and LAK are meta-GGAs, and HSE06 is a screened hybrid. A quadrupole coupling, as NMR sees it, is C_Q = eQV_zz/h, where V_zz is the largest principal value in size of the electric field gradient at the nucleus, with the atoms at rest and no spin. η is that tensor's asymmetry, from 0 to 1, and near 1 the sign of C_Q means little. Q is 2.85783 for ²H, −25.58 for ¹⁷O, 772 for ¹¹⁵In, 107 for ⁷¹Ga and 122 for ⁶⁷Zn, in mb (Pyykkö, Mol. Phys. 116, 1328, 2018), the last good to 8%. The cores are frozen, so their polarisation is left out. The atoms described are any H, any hydroxyl's O, the nearest metal to any H on metal and, where electrons are trapped, the nearby metal or pair of metals whose spheres gain most s electrons in r²SCAN. Beside an H, those must also match the metals that hold the electrons in our DFT code. If that leaves no O or no metal, the most changed one is added, which is that within 4 Å whose 1s level the defect moves most, up or down. In, Ga and Zn count as bonded to O within 2.65, 2.35 and 2.5 Å, and to H within 2.45, 2.2 and 2.25, and H to O within 1.3. Against PySCF's r²SCAN with all electrons in 11 small molecules, the gradients at In, Ga and Zn were on average 10 to 12% too small with the usual potentials, and 2 to 4% with semicore ones, which free the next s and p shells. With either they were about 4% too small at O, and 3% too large at H. In four cells of amorphous InGaZnO₄, semicore potentials raised In's by 10%, Ga's by 9% and Zn's by 4%. No value here is corrected for that. In five defects' cells with the usual potentials, a cutoff of 600 eV or four k-points moved an element's in r²SCAN by under 1% on average. No larger cell was tried, and no second code has repeated a film. Against seven measured couplings of Zn, Ga and O in crystalline oxides and hydroxides, r²SCAN's median miss was 20%, which misses our bar of 15%, LAK's 20% and HSE06's 18%. r²SCAN's were 20 to 26% too small at three Ga, 43% at the one Zn, and up to 17% too large at three O. With semicore potentials, which we tried afterwards, its median miss was 18%. We found none at In or H, or in a film. Sites with no such form, which can be most of them, give no value. Two sites that lead to one form count once, and a quantity is over those that have it in all its methods. The methods share their atoms, so they can agree on a difference that is only the sample's scatter."], "members": [{"member": "In:Ga:Zn = 2:1:0, cooled at 10 K/ps", "note": "Over 11 values, with a standard error of about 2.4. In 11, the form is of a sort that usually isn't the lowest at this charge. In 3, the form leaves a lasting rearrangement of the film. In 2, the form relaxes to another structure in HSE06."}, {"member": "In:Ga:Zn = 2:1:1, cooled at 10 K/ps", "note": "Over 8 values, with a standard error of about 3.4. In 8, the form is of a sort that usually isn't the lowest at this charge. In 2, the form leaves a lasting rearrangement of the film."}, {"member": "In:Ga:Zn = 2:1:2, cooled at 10 K/ps", "note": "Over 5 values, with a standard error of about 2.7. In 5, the form is of a sort that usually isn't the lowest at this charge. In 2, the form leaves a lasting rearrangement of the film."}, {"member": "In:Ga:Zn = 2:1:3, cooled at 10 K/ps", "note": "Over 5 values, with a standard error of about 3.2. In 5, the form is of a sort that usually isn't the lowest at this charge. In 1, the form lies over another that a wider search found at its site. In 2, the form leaves a lasting rearrangement of the film."}]}, {"quantity": "the mean over a film of the size of ⁶⁷Zn's C_Q at the most changed metal within 4 Å at charge +1, in MHz", "methods_and_checks": ["Plane-wave PAW DFT in VASP 6.6.1, with the potentials In_d, Ga_d_GW, Zn, O and H, at 450 eV, in a periodic amorphous cell of about 72 metal atoms, made self-consistent at the one k-point (¼, ¼, ¼). Each run begins with a rough one in PBEsol, which in a charged cell gives a BRMIX warning, as it starts from neutral atoms. Every run is a single point at a structure that r²SCAN relaxed in our DFT code, in a cell that a learned potential had quenched. A defect's structure is a minimum from a search about one site. It needn't be the lowest there, nor its charge the stable one. The cell has one defect for about 100 O, and a uniform background cancels any charge. Its O are matched to the perfect film's by the least movement, which also names any vacant site, and a distance from the defect is from the nearest of that site and its H. r²SCAN and LAK are meta-GGAs, and HSE06 is a screened hybrid. A quadrupole coupling, as NMR sees it, is C_Q = eQV_zz/h, where V_zz is the largest principal value in size of the electric field gradient at the nucleus, with the atoms at rest and no spin. η is that tensor's asymmetry, from 0 to 1, and near 1 the sign of C_Q means little. Q is 2.85783 for ²H, −25.58 for ¹⁷O, 772 for ¹¹⁵In, 107 for ⁷¹Ga and 122 for ⁶⁷Zn, in mb (Pyykkö, Mol. Phys. 116, 1328, 2018), the last good to 8%. The cores are frozen, so their polarisation is left out. The atoms described are any H, any hydroxyl's O, the nearest metal to any H on metal and, where electrons are trapped, the nearby metal or pair of metals whose spheres gain most s electrons in r²SCAN. Beside an H, those must also match the metals that hold the electrons in our DFT code. If that leaves no O or no metal, the most changed one is added, which is that within 4 Å whose 1s level the defect moves most, up or down. In, Ga and Zn count as bonded to O within 2.65, 2.35 and 2.5 Å, and to H within 2.45, 2.2 and 2.25, and H to O within 1.3. Against PySCF's r²SCAN with all electrons in 11 small molecules, the gradients at In, Ga and Zn were on average 10 to 12% too small with the usual potentials, and 2 to 4% with semicore ones, which free the next s and p shells. With either they were about 4% too small at O, and 3% too large at H. In four cells of amorphous InGaZnO₄, semicore potentials raised In's by 10%, Ga's by 9% and Zn's by 4%. No value here is corrected for that. In five defects' cells with the usual potentials, a cutoff of 600 eV or four k-points moved an element's in r²SCAN by under 1% on average. No larger cell was tried, and no second code has repeated a film. Against seven measured couplings of Zn, Ga and O in crystalline oxides and hydroxides, r²SCAN's median miss was 20%, which misses our bar of 15%, LAK's 20% and HSE06's 18%. r²SCAN's were 20 to 26% too small at three Ga, 43% at the one Zn, and up to 17% too large at three O. With semicore potentials, which we tried afterwards, its median miss was 18%. We found none at In or H, or in a film. Sites with no such form, which can be most of them, give no value. Two sites that lead to one form count once, and a quantity is over those that have it in all its methods. The methods share their atoms, so they can agree on a difference that is only the sample's scatter."], "members": [{"member": "In:Ga:Zn = 2:1:1, cooled at 10 K/ps", "note": "Over 7 values, with a standard error of about 6.5. In 2, the form leaves a lasting rearrangement of the film. In 1, the form relaxes to another structure in HSE06.", "r²SCAN": 31.7, "LAK": 32.2, "HSE06": 32.3}, {"member": "In:Ga:Zn = 4:2:3, cooled at 10 K/ps", "note": "Over 11 values, with a standard error of about 2.9. In 2, the form lies over another that a wider search found at its site. In 3, the form leaves a lasting rearrangement of the film.", "r²SCAN": 23.2, "LAK": 23.6, "HSE06": 23.6}, {"member": "In:Ga:Zn = 2:1:2, cooled at 10 K/ps", "note": "Over 14 values, with a standard error of about 1.5. In 2, the form lies over another that a wider search found at its site. In 1, the form relaxes to another structure in HSE06. In 3, the form leaves a lasting rearrangement of the film.", "r²SCAN": 21.8, "LAK": 22.2, "HSE06": 22.4}, {"member": "In:Ga:Zn = 2:1:3, cooled at 10 K/ps", "note": "Over 13 values, with a standard error of about 2.0. In 1, the form lies over another that a wider search found at its site. In 8, the form leaves a lasting rearrangement of the film.", "r²SCAN": 22.3, "LAK": 22.7, "HSE06": 23.1}], "agreement": {"margin": 9.2, "all methods": {"on_each_member's_sign": {"agree": 4, "disagree": 0}, "on_each_pair's_order": {"agree": 1, "disagree": 0, "too_close_to_tell": 5}}, "LAK against r²SCAN": {"on_each_member's_sign": {"agree": 4, "disagree": 0}, "on_each_pair's_order": {"agree": 2, "disagree": 0, "too_close_to_tell": 4}, "mean_difference": 0.425, "mean_absolute_difference_as_percent_of_the_mean_size": 1.7, "mean_absolute_difference_in_changes_between_members_as_percent_of_their_mean_size": null}, "HSE06 against r²SCAN": {"on_each_member's_sign": {"agree": 4, "disagree": 0}, "on_each_pair's_order": {"agree": 1, "disagree": 0, "too_close_to_tell": 5}, "mean_difference": 0.6, "mean_absolute_difference_as_percent_of_the_mean_size": 2.4, "mean_absolute_difference_in_changes_between_members_as_percent_of_their_mean_size": null}}}, {"quantity": "the mean over a film of the size of ⁶⁷Zn's C_Q at the nearest metal to an H on metal at charge −1, in MHz", "methods_and_checks": ["Plane-wave PAW DFT in VASP 6.6.1, with the potentials In_d, Ga_d_GW, Zn, O and H, at 450 eV, in a periodic amorphous cell of about 72 metal atoms, made self-consistent at the one k-point (¼, ¼, ¼). Each run begins with a rough one in PBEsol, which in a charged cell gives a BRMIX warning, as it starts from neutral atoms. Every run is a single point at a structure that r²SCAN relaxed in our DFT code, in a cell that a learned potential had quenched. A defect's structure is a minimum from a search about one site. It needn't be the lowest there, nor its charge the stable one. The cell has one defect for about 100 O, and a uniform background cancels any charge. Its O are matched to the perfect film's by the least movement, which also names any vacant site, and a distance from the defect is from the nearest of that site and its H. r²SCAN and LAK are meta-GGAs, and HSE06 is a screened hybrid. A quadrupole coupling, as NMR sees it, is C_Q = eQV_zz/h, where V_zz is the largest principal value in size of the electric field gradient at the nucleus, with the atoms at rest and no spin. η is that tensor's asymmetry, from 0 to 1, and near 1 the sign of C_Q means little. Q is 2.85783 for ²H, −25.58 for ¹⁷O, 772 for ¹¹⁵In, 107 for ⁷¹Ga and 122 for ⁶⁷Zn, in mb (Pyykkö, Mol. Phys. 116, 1328, 2018), the last good to 8%. The cores are frozen, so their polarisation is left out. The atoms described are any H, any hydroxyl's O, the nearest metal to any H on metal and, where electrons are trapped, the nearby metal or pair of metals whose spheres gain most s electrons in r²SCAN. Beside an H, those must also match the metals that hold the electrons in our DFT code. If that leaves no O or no metal, the most changed one is added, which is that within 4 Å whose 1s level the defect moves most, up or down. In, Ga and Zn count as bonded to O within 2.65, 2.35 and 2.5 Å, and to H within 2.45, 2.2 and 2.25, and H to O within 1.3. Against PySCF's r²SCAN with all electrons in 11 small molecules, the gradients at In, Ga and Zn were on average 10 to 12% too small with the usual potentials, and 2 to 4% with semicore ones, which free the next s and p shells. With either they were about 4% too small at O, and 3% too large at H. In four cells of amorphous InGaZnO₄, semicore potentials raised In's by 10%, Ga's by 9% and Zn's by 4%. No value here is corrected for that. In five defects' cells with the usual potentials, a cutoff of 600 eV or four k-points moved an element's in r²SCAN by under 1% on average. No larger cell was tried, and no second code has repeated a film. Against seven measured couplings of Zn, Ga and O in crystalline oxides and hydroxides, r²SCAN's median miss was 20%, which misses our bar of 15%, LAK's 20% and HSE06's 18%. r²SCAN's were 20 to 26% too small at three Ga, 43% at the one Zn, and up to 17% too large at three O. With semicore potentials, which we tried afterwards, its median miss was 18%. We found none at In or H, or in a film. Sites with no such form, which can be most of them, give no value. Two sites that lead to one form count once, and a quantity is over those that have it in all its methods. The methods share their atoms, so they can agree on a difference that is only the sample's scatter."], "members": [{"member": "In:Ga:Zn = 2:1:1, cooled at 10 K/ps", "note": "Over 10 values, with a standard error of about 2.5. In 10, the form is of a sort that usually isn't the lowest at this charge. In 3, the form leaves a lasting rearrangement of the film."}, {"member": "In:Ga:Zn = 4:2:3, cooled at 10 K/ps", "note": "Over 8 values, with a standard error of about 2.5. In 8, the form is of a sort that usually isn't the lowest at this charge. In 4, the form leaves a lasting rearrangement of the film."}, {"member": "In:Ga:Zn = 2:1:2, cooled at 10 K/ps", "note": "Over 16 values, with a standard error of about 2.1. In 16, the form is of a sort that usually isn't the lowest at this charge. In 4, the form leaves a lasting rearrangement of the film."}, {"member": "In:Ga:Zn = 2:1:3, cooled at 10 K/ps", "note": "Over 17 values, with a standard error of about 1.7. In 17, the form is of a sort that usually isn't the lowest at this charge. In 1, the form relaxes to another structure in HSE06. In 8, the form leaves a lasting rearrangement of the film.", "r²SCAN": 19.1, "LAK": 19.5, "HSE06": 19.8}]}, {"quantity": "the mean over a film of the size of ⁶⁷Zn's C_Q at a metal with a share of the trapped electrons at charge −1 (with two electrons trapped on metals), in MHz", "methods_and_checks": ["Plane-wave PAW DFT in VASP 6.6.1, with the potentials In_d, Ga_d_GW, Zn, O and H, at 450 eV, in a periodic amorphous cell of about 72 metal atoms, made self-consistent at the one k-point (¼, ¼, ¼). Each run begins with a rough one in PBEsol, which in a charged cell gives a BRMIX warning, as it starts from neutral atoms. Every run is a single point at a structure that r²SCAN relaxed in our DFT code, in a cell that a learned potential had quenched. A defect's structure is a minimum from a search about one site. It needn't be the lowest there, nor its charge the stable one. The cell has one defect for about 100 O, and a uniform background cancels any charge. Its O are matched to the perfect film's by the least movement, which also names any vacant site, and a distance from the defect is from the nearest of that site and its H. r²SCAN and LAK are meta-GGAs, and HSE06 is a screened hybrid. A quadrupole coupling, as NMR sees it, is C_Q = eQV_zz/h, where V_zz is the largest principal value in size of the electric field gradient at the nucleus, with the atoms at rest and no spin. η is that tensor's asymmetry, from 0 to 1, and near 1 the sign of C_Q means little. Q is 2.85783 for ²H, −25.58 for ¹⁷O, 772 for ¹¹⁵In, 107 for ⁷¹Ga and 122 for ⁶⁷Zn, in mb (Pyykkö, Mol. Phys. 116, 1328, 2018), the last good to 8%. The cores are frozen, so their polarisation is left out. The atoms described are any H, any hydroxyl's O, the nearest metal to any H on metal and, where electrons are trapped, the nearby metal or pair of metals whose spheres gain most s electrons in r²SCAN. Beside an H, those must also match the metals that hold the electrons in our DFT code. If that leaves no O or no metal, the most changed one is added, which is that within 4 Å whose 1s level the defect moves most, up or down. In, Ga and Zn count as bonded to O within 2.65, 2.35 and 2.5 Å, and to H within 2.45, 2.2 and 2.25, and H to O within 1.3. Against PySCF's r²SCAN with all electrons in 11 small molecules, the gradients at In, Ga and Zn were on average 10 to 12% too small with the usual potentials, and 2 to 4% with semicore ones, which free the next s and p shells. With either they were about 4% too small at O, and 3% too large at H. In four cells of amorphous InGaZnO₄, semicore potentials raised In's by 10%, Ga's by 9% and Zn's by 4%. No value here is corrected for that. In five defects' cells with the usual potentials, a cutoff of 600 eV or four k-points moved an element's in r²SCAN by under 1% on average. No larger cell was tried, and no second code has repeated a film. Against seven measured couplings of Zn, Ga and O in crystalline oxides and hydroxides, r²SCAN's median miss was 20%, which misses our bar of 15%, LAK's 20% and HSE06's 18%. r²SCAN's were 20 to 26% too small at three Ga, 43% at the one Zn, and up to 17% too large at three O. With semicore potentials, which we tried afterwards, its median miss was 18%. We found none at In or H, or in a film. Sites with no such form, which can be most of them, give no value. Two sites that lead to one form count once, and a quantity is over those that have it in all its methods. The methods share their atoms, so they can agree on a difference that is only the sample's scatter."], "members": [{"member": "In:Ga:Zn = 4:2:3, cooled at 10 K/ps", "note": "Over 5 values, with a standard error of about 3.4. In 4, the form is shallow in r²SCAN, and may ionise in a larger cell. In 2, the form leaves a lasting rearrangement of the film. In 5, the form is of a sort that in HSE06 is almost never as stable as charge +1, except in Ga-rich films with no In. In 1, the form lies over another that a wider search found at its site.", "r²SCAN": 18.5, "LAK": 18.8, "HSE06": 19.2}, {"member": "In:Ga:Zn = 2:1:2, cooled at 10 K/ps", "note": "Over 13 values, with a standard error of about 1.7. In 8, the form is shallow in r²SCAN, and may ionise in a larger cell. In 13, the form is of a sort that in HSE06 is almost never as stable as charge +1, except in Ga-rich films with no In. In 9, the form leaves a lasting rearrangement of the film. In 2, the form lies over another that a wider search found at its site.", "LAK": 21.5, "HSE06": 21.7}, {"member": "In:Ga:Zn = 2:1:3, cooled at 10 K/ps", "note": "Over 12 values, with a standard error of about 2.5. In 9, the form is shallow in r²SCAN, and may ionise in a larger cell. In 6, the form leaves a lasting rearrangement of the film. In 12, the form is of a sort that in HSE06 is almost never as stable as charge +1, except in Ga-rich films with no In. In 2, the form lies over another that a wider search found at its site.", "r²SCAN": 20.5, "HSE06": 21.4}]}]}